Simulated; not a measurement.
{"formula": "Ba2LaUO6", "space_group": "I4/m", "property": "effective masses", "method": {"name": "r²SCAN+U without spin–orbit coupling or phonons, as the bare bands' conductivity masses, averaged over each edge's carriers at 300 K", "program": "The DFT code and BoltzTraP2 26.3.1"}, "notes": ["A carrier's mass is the harmonic mean over directions.", "The distance to the next band is the least at one k-point, among the states within 0.1 eV of the edge.", "The masses are averaged over magnetic domains.", "The moments are held in their order, which a real crystal may have lost at 300 K. Another order, even of nearly the same energy, can halve or double a heavy mass.", "Values are capped at 50 mₑ. A heavier mass is only rough, and the interpolation's noise can make it far too light.", "These masses can depend strongly on the U, and with the same U two codes differed by a quarter in one of our tests. Real carriers in such a crystal may hop as small polarons, which are left out.", "In reality an actinide's 5f bands are much changed by spin–orbit coupling and by correlation, which are left out, so the figures for any edge that is made of them are only a rough guide.", "The remaining notes are on the crystal's structure and ground state.", "The ground state's moments on uranium are the spins alone, without the orbital moments that spin–orbit coupling brings. The real moments on uranium, and their order, may be quite different, or they may vanish.", "In our tests on UO₂, CeO₂ and CeF₃, the gap in r²SCAN+U was about 1 to 3 eV too narrow (against the measured gaps in Chen and Kaltsoyannis, J. Phys. Chem. C 126, 11426, 2022; Lukens et al., Chemical Science, 2023; and Itoh et al., Journal of Luminescence, 2009).", "With spin–orbit coupling a gap in r²SCAN+U is usually too narrow, so it needn't be nearer the real one than the gap without.", "r²SCAN+U can choose the wrong magnetic order, or give one to a crystal that really has none."], "caution": "Some of these results are doubtful; see the notes after them.", "values": {"electron_mass_mₑ": 3.1, "electron_masses_by_direction_mₑ": {"in the ab plane": 3.4, "along c": 2.6}, "electron_density_of_states_mass_mₑ": 5.4, "effective_density_of_conduction_states_at_300_K_per_cm3": 3.1e+20, "distance_to_the_next_conduction_band_of_its_spin_eV": 0.06, "hole_mass_mₑ": "over 50", "hole_masses_by_direction_mₑ": {"in the ab plane": "over 50", "along c": "over 50"}, "hole_density_of_states_mass_mₑ": 34, "effective_density_of_valence_states_at_300_K_per_cm3": 4.9e+21, "distance_to_the_next_valence_band_of_its_spin_eV": 1.25}, "structure": {"cell": {"a": 6.241, "c": 9.056}, "sites": [["Ba", "4d", 0, 0.5, 0.25], ["La", "2a", 0, 0, 0], ["U", "2b", 0, 0, 0.5], ["O", "4e", 0, 0, 0.2619], ["O", "8h", 0.1978, 0.331, 0]], "relaxed_in": "r²SCAN+U (U = 1 eV on uranium)", "starting_structure": "a calculated one from the Alexandria database"}, "ground_state": {"method": "r²SCAN+U", "program": "dft", "energy_above_hull_meV_per_atom": 8, "magnetic_order": "antiferromagnetic", "kind_of_order_is_decided_in_this_method": false}, "notes_on_the_results": {"notes": ["Holes: 2100 mₑ in the ab plane and 3200 along c, with a harmonic mean of 2300. Their density-of-states mass, with all bands and valleys, is 33.7 mₑ. At the edge's own wavevector, the next band of its spin lies 1.60 eV lower. Among the states within 0.1 eV of the edge, that vertical distance falls to about 1.25 eV.", "The magnetic cell is twice as large as the crystal's primitive cell. That folds the bands, so the next band can be the same one, brought from another wavevector.", "The remaining notes are on the crystal's structure and ground state.", "The crystal lies 8 meV per atom above another structure of this formula, one built by analogy with a form of Ba₂PrNbO₆, in space group R-3.", "The magnetic order is undecided, since the lowest states are too close to rank with confidence.", "The gap depends on the order: in r²SCAN+U and on the same k-points, another state, with a net moment of 1.0 μB per formula unit, has a gap that is 0.07 eV narrower."], "on_the_method": {"known_error": "We have no test on magnets or on bands as narrow as its electrons' and holes', whose masses depend strongly on the functional and the U, and whose real carriers often hop as small polarons."}}, "run_times": {"this_property": ["r²SCAN+U single point with band energies, 6 runs (20 atoms, 108 k-points, spin-polarised): from 35 s (bands at 1 k-point) to 2.9 min (bands at 320 k-points) on 16 vCPUs, summing to 9.7 min.", "BoltzTraP2, band interpolation and Boltzmann transport (20 atoms, 22 bands, 527 irreducible k-points): 10 s on 4 vCPUs (Intel Xeon).", "Together these used 2.6 vCPU-hours."]}}